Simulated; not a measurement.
{"formula": "HgGe(PO4)2", "space_group": "C2/m", "property": "spin–orbit splittings at the band edges", "method": {"name": "r²SCAN with spin–orbit coupling", "program": "dft", "known_error": "In our tests on 11 semiconductors with no atom heavier than tellurium, r²SCAN's split-off energies were typically 5% under the measured ones (in Carrier and Wei, arXiv:cond-mat/0403409), while its gaps are usually too narrow, and its spin splittings have had only one test against measurement (Sakano et al., arXiv:1205.3005)."}, "notes": ["The bands, and so the gap, were made self-consistent with spin–orbit coupling, with no atom moved.", "The crystal has an inversion, which with time reversal keeps every level twofold, so no band's spins are split.", "Coordinates of k are in the reciprocal axes of the conventional cell.", "The remaining notes are on the crystal's structure and ground state.", "The gap in r²SCAN is typically 20 to 30% too narrow, by our tests."], "values": {"r²SCAN_gap_without_the_coupling_eV": 3.16, "r²SCAN_gap_with_the_coupling_eV": 3.17, "valence_top_at": "zone-boundary point k = (1, 0, 0)", "conduction_bottom_at": "Γ", "valence_spin_splitting_meV": 0, "valence_spin_splitting_coefficient_α_eV_Å": 0, "conduction_spin_splitting_meV": 0, "conduction_spin_splitting_coefficient_α_eV_Å": 0}, "structure": {"cell": {"a": 7.988, "b": 5.127, "c": 7.398, "beta": 96.79}, "sites": [["Hg", "2a", 0, 0, 0], ["Ge", "2c", 0, 0, 0.5], ["P", "4i", 0.3342, 0, 0.2992], ["O", "4i", 0.2192, 0, 0.4483], ["O", "4i", 0.2475, 0, 0.1034], ["O", "8j", 0.0517, 0.2552, 0.682]], "relaxed_in": "r²SCAN", "starting_structure": "a calculated one, made by putting other elements into a structure from the Materials Project or the Crystallography Open Database and relaxing it with the learned potential PET-OMat"}, "ground_state": {"method": "r²SCAN", "program": "dft", "energy_above_hull_meV_per_atom": 0, "magnetic_order": "none"}, "notes_on_the_results": {"notes": ["Without the coupling, neither edge is a threefold level that lies clear of the other bands, so no split-off energy is given."]}, "run_times": {"this_property": ["r²SCAN+SOC single point with band energies (12 atoms, 64 k-points, with a search for the band edges over many further k-points): 10 s on 16 vCPUs (AMD EPYC)."]}}